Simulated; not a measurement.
{"formula": "La3ZnAlSe7", "space_group": "P6_3", "property": "band gap under pressure", "method": {"name": "r²SCAN+rVV10, from cells of slightly less and more volume with the shape and atoms relaxed, at 0 K", "program": "dft", "known_error": "In our tests of r²SCAN on nine mostly stiff crystals without moments, the gap's dE/d ln V was on average 1.0 eV from the measured one and its dE/dP 7 meV per GPa, though a soft crystal's error per GPa can be many times that."}, "notes": ["The remaining notes are on the crystal's structure and ground state.", "The gap in r²SCAN+rVV10 is typically 20 to 30% too narrow, by our tests."], "values": {"gap_slope_with_pressure_meV_per_GPa": -79.2, "gap_slope_with_log_volume_eV": 4.18, "least_direct_gap_slope_with_log_volume_eV": 2.4, "hydrostatic_bulk_modulus_GPa": 52.8}, "structure": {"cell": {"a": 10.617, "c": 6.369}, "sites": [["La", "6c", 0.1443, 0.3745, 0], ["Zn", "2a", 0, 0, 0.0654], ["Al", "2b", "1/3", "2/3", 0.4145], ["Se", "2b", "1/3", "2/3", 0.7841], ["Se", "6c", 0.0959, 0.5754, 0.27], ["Se", "6c", 0.0995, 0.2544, 0.5329]], "relaxed_in": "r²SCAN+rVV10", "starting_structure": "a guess, made by putting other elements into another crystal's structure, and relaxing or resizing it with learned potentials"}, "ground_state": {"method": "r²SCAN+rVV10", "program": "dft", "energy_above_hull_meV_per_atom": 1, "band_gap_eV": 2.22, "magnetic_order": "none"}, "notes_on_the_results": {"notes": ["With 2% less and more volume (steps of 0.02 in ln V), and the shape and atoms relaxed, the pressure changes by +1.11 and −1.00 GPa, which is a bulk modulus of 52.8 GPa. Each 1% of volume changes a by 0.24% and c by 0.51%.", "The r²SCAN+rVV10 gap changes by −86 meV when squeezed and by +81 meV when stretched, so dE/d ln V is 4.18 eV and dE/dP is −79.2 meV per GPa.", "The least direct gap changes by −50 meV when squeezed and by +46 meV when stretched, so its dE/d ln V is 2.40 eV and its dE/dP is −45.4 meV per GPa."]}, "run_times": {"this_property": ["r²SCAN+rVV10 relaxation in a fixed cell, 7 runs (24 atoms, 96 k-points): from 31 s (4 steps) to 3.2 min (5 steps) on 16 vCPUs, summing to 9.3 min.", "r²SCAN+rVV10 single point with band energies, 3 runs (24 atoms, 36 k-points, bands at 34 k-points): 26 to 50 s each on 16 vCPUs, summing to 2.0 min.", "Together these used 3.0 vCPU-hours."]}}